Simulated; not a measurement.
{"formula": "Ba3PaO6", "space_group": "R-3", "property": "Bader charges", "method": {"name": "r²SCAN, with Bader's analysis of the density", "program": "our DFT code", "known_error": "In our tests on over 100 crystals, our DFT code's and VASP's mean charges of an element differed by 0.01 e in the median, and by about 0.3 e at most, in perchlorates, where our DFT code's match a calculation with all the electrons."}, "notes": ["A Bader charge is not an oxidation state: in a salt it's usually smaller, and in an alloy it also counts how the atoms share the space.", "Our own script averages the atoms' charges, and gives any maximum of the density on a bond between two like atoms of a non-metal or metalloid to those atoms.", "Electrons between the atoms, as in an electride, count as an atom's unless the density has a maximum there.", "The values leave out spin–orbit coupling.", "The remaining notes are on the crystal's structure and ground state.", "Few compounds of Pa have been made, so a missing competing phase is likelier than usual.", "The ground state's two gaps alone don't show whether spin–orbit coupling has inverted the bands.", "Without a U, r²SCAN can turn an insulating oxide or halide with moments into a metal.", "r²SCAN can give a metal moments that are too large, or that the real one lacks, and can choose the wrong order."], "caution": "The crystal's structure or ground state is in some doubt; see the notes after the results.", "structure": {"cell": {"a": 10.623, "c": 12.664}, "sites": [["Ba", "18f", 0.034, 0.2667, 0.215], ["Pa", "3a", 0, 0, 0], ["Pa", "3b", 0, 0, 0.5], ["O", "18f", 0.0237, 0.1678, 0.8927], ["O", "18f", 0.0269, 0.1868, 0.4123]], "relaxed_in": "r²SCAN", "starting_structure": "a calculated one from the Alexandria database"}, "values": {"mean_charges_e": {"Ba": 1.57, "Pa": 2.9, "O": -1.27}, "mean_basin_volumes_Å3": {"Ba": 26.7, "Pa": 15.8, "O": 18.3}}, "ground_state": {"method": "r²SCAN", "program": "our DFT code", "energy_above_hull_meV_per_atom": 74, "magnetic_order": "ferromagnetic", "kind_of_order_is_decided_in_this_method": false}, "notes_on_the_results": {"notes": ["The remaining notes are on the crystal's structure and ground state.", "The magnetic order is undecided, since a rougher run with opposed spins, which are slight within the atomic spheres, ended near or below parallel spins and wasn't followed up."]}, "run_times": {"this_property": ["Our DFT code, r²SCAN single point with Bader charges (20 atoms, 250 k-points, spin-polarised): 91 s on 16 vCPUs (Intel Xeon)."]}}